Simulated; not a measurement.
{"formula": "Ca2PaF11", "space_group": "Ibam", "property": "electric field gradients and quadrupole couplings", "method": {"name": "r²SCAN", "program": "dft", "known_error": "In our tests on 74 crystals, 83 quadrupole couplings of various elements lay typically 10% from the measured ones, and within 25% four times in five, though small ones can be far off."}, "notes": ["The gradients are for atoms at rest. Vzz is the tensor's principal value of largest size. A coupling is the size of eQVzz/h, for the isotope's tabulated quadrupole moment Q (Stone, IAEA, INDC(NDS)-0833, 2021). A site's number counts its element's sites in the structure's order. The gradients are calculated with harder PAW data than usual, which can change the gradients at elements other than Pa by about a tenth.", "Spin–orbit coupling is left out, which can move the gradients at and beside Pa. In our tests it moved some heavy elements' by next to nothing, and Bi's in Bi₂Se₃ by over half.", "The remaining notes are on the crystal's structure and ground state.", "Few compounds of Pa have been made, so a missing competing phase is likelier than usual.", "DFT overbinds the F₃⁻ ion. In our test of the free ion, F⁻ and F₂ bind by 1.03 eV in CCSD(T), but by 1.76 in r²SCAN and 1.24 in HSE06. So a crystal that holds it can seem more stable than it is, by about that difference for each ion. In our tests on three salts of Br₃⁻ and I₃⁻, which are measured from the solid halogens, r²SCAN and HSE06 differed by under 0.1 eV, against 0.6 to 0.7 for those of F₃⁻.", "Where empty 5f levels set the gap, that in r²SCAN can be far narrower than a hybrid functional's, and we haven't tested it against measurement."], "structure": {"cell": {"a": 8.433, "b": 10.371, "c": 11.049}, "sites": [["Ca", "8j", 0.2082, 0.2839, 0], ["Pa", "4a", 0, 0, 0.25], ["F", "4d", 0.5, 0, 0], ["F", "8j", 0.0593, 0.6564, 0], ["F", "16k", 0.1006, 0.1588, 0.1418], ["F", "16k", 0.1914, 0.0802, 0.3634]], "relaxed_in": "r²SCAN", "starting_structure": "a calculated one from the Alexandria database"}, "values": {"sites": {"Ca": {"Vzz_1e21_V_per_m2": 3.96, "asymmetry": 0.34, "isotope": "43Ca", "quadrupole_coupling_size_MHz": 3.91, "highest_NQR_line_MHz": 0.828}, "Pa": {"Vzz_1e21_V_per_m2": 32.2, "asymmetry": 0.24, "Vzz_axis": "along c"}, "F1": {"Vzz_1e21_V_per_m2": 61.0, "asymmetry": 0.05}, "F2": {"Vzz_1e21_V_per_m2": 28.7, "asymmetry": 0.16}, "F3": {"Vzz_1e21_V_per_m2": 5.37, "asymmetry": 0.26}, "F4": {"Vzz_1e21_V_per_m2": 5.27, "asymmetry": 0.31}}}, "ground_state": {"method": "r²SCAN", "program": "dft", "energy_above_hull_meV_per_atom": 50, "magnetic_order": "none"}, "run_times": {"this_property": ["r²SCAN single point with electric field gradients (28 atoms, 96 k-points, 800 eV cutoff): 77 s on 16 vCPUs (Intel Xeon)."]}}